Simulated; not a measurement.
{"formula": "Fr3KF4", "space_group": "Cmmm", "property": "band gap", "method": {"name": "HSE06, without phonons or spin–orbit coupling, but for the values that name the coupling", "program": "dft"}, "notes": ["The change that spin–orbit coupling makes to the gap is from HSE06 made self-consistent with it.", "Coordinates of k are in the reciprocal axes of the conventional cell.", "The remaining notes are on the crystal's structure and ground state.", "Nearly all the compounds of Fr from which the hull is built are copies of like elements' compounds, so a missing competing phase is likelier than usual."], "structure": {"cell": {"a": 8.47, "b": 11.947, "c": 4.231}, "sites": [["Fr", "2a", 0, 0, 0], ["Fr", "4f", 0.25, 0.25, 0.5], ["K", "2b", 0.5, 0, 0], ["F", "4h", 0.2705, 0, 0.5], ["F", "4i", 0, 0.2665, 0]], "relaxed_in": "r²SCAN", "starting_structure": "a guess, made by putting other elements into another crystal's structure, with its cell estimated from like compounds, by learned potentials and a fit to DFT's volumes"}, "values": {"band_gap_eV": 6.15, "gap_type": "indirect", "valence_top_at": "zone-boundary point k = (0, 0, 0.5)", "conduction_bottom_at": "Γ", "least_direct_gap_eV": 6.29, "least_direct_gap_at": "Γ", "band_gap_with_spin_orbit_eV": 5.85, "least_direct_gap_with_spin_orbit_eV": 5.98}, "ground_state": {"method": "r²SCAN", "program": "dft", "energy_above_hull_meV_per_atom": 36, "band_gap_eV": 5.12, "band_gap_with_spin_orbit_eV": 4.89, "magnetic_order": "none"}, "notes_on_the_results": {"on_the_method": {"known_error": "In our tests on 19 halides to which it gave over 6 eV, HSE06 was 2 eV narrower than the measured gap on average."}}, "run_times": {"this_property": ["HSE06 single point with band energies (8 atoms, 45 k-points, bands at 5 k-points): 22 s on 16 vCPUs (Intel Xeon).", "HSE06 single point (8 atoms, 16 k-points): 6 s on 16 vCPUs (AMD EPYC).", "HSE06+SOC single point (8 atoms, 16 k-points): 5.8 min on 16 vCPUs (Intel Xeon).", "Together these used 1.7 vCPU-hours."]}}